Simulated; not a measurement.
{"formula": "SrY3(BO3)4", "space_group": "R32", "property": "relaxed structure and formation energy", "method": {"name": "r²SCAN", "program": "dft", "known_error": "On oxides and halides in our tests, it missed measured formation enthalpies by 0.07 eV per atom and volumes by 1% on average. Its competing phases and elements may have used one too. Put on one zero, their energies agreed within 0.13 meV per atom in nine of ten, but about one magnetic run in fifty ended in another state."}, "notes": ["A learned potential took the relaxation's first steps, and DFT finished it. No distortion of lower symmetry was looked for, except any that an order of spins or orbitals brings, so the crystal may be unstable against one.", "The hull is built from a list of measured and predicted phases of these elements, in the same method. Most of those were relaxed by a learned potential and then loosely by DFT, which in a few left the potential's cell as it was.", "In our tests the cohesive energies of 22 transition metals missed by 0.4 eV per atom on average, and a compound carries its elements' errors in proportion.", "The states at the Fermi level are averaged over about 0.1 eV.", "A label such as B1 counts that element's sites, in the structure's order.", "Our list of phases has no other structure of this formula, so none was compared.", "Without a U, r²SCAN can turn an insulating oxide or halide with moments into a metal.", "r²SCAN can give a metal moments that are too large, or that the real one lacks, and can choose the wrong order."], "caution": "Some of these results are doubtful; see the notes after them.", "structure": {"cell": {"a": 10.194, "c": 8.619}, "sites": [["Sr", "3a", 0, 0, 0], ["Y", "9d", 0.5399, 0, 0], ["B", "3b", 0, 0, 0.5], ["B", "9e", 0.4583, 0, 0.5], ["O", "9e", 0.5935, 0, 0.5], ["O", "9e", 0.8651, 0, 0.5], ["O", "18f", 0.007, 0.2053, 0.1809]], "relaxed_in": "r²SCAN", "before_relaxation": {"source": "a calculated one from the Alexandria database", "space_group": "R32", "cell": {"a": 10.275, "c": 8.731}, "sites": [["Sr", "3a", 0, 0, 0], ["Y", "9d", 0.5398, 0, 0], ["B", "3b", 0, 0, 0.5], ["B", "9e", 0.4585, 0, 0.5], ["O", "9e", 0.5937, 0, 0.5], ["O", "9e", 0.8651, 0, 0.5], ["O", "18f", 0.0067, 0.2051, 0.1814]]}}, "values": {"formation_energy_eV_per_atom": -3.134, "energy_above_hull_meV_per_atom": 81, "cohesive_energy_eV_per_atom": 6.78, "band_gap_eV": 0.0, "states_at_fermi_level_per_eV_per_atom": 0.45, "unenhanced_sommerfeld_coefficient_mJ_per_K2_per_mol_of_atoms": 1.07, "density_g_per_cm3": 3.79, "volume_Å3_per_atom": 12.93, "magnetic_order": "ferromagnetic", "kind_of_order_is_decided_in_this_method": false, "net_moment_μB_per_formula_unit": 1.0, "dimensions_of_bonding": 3, "is_polar": false, "nearest_neighbours_Å": {"B–O": 1.37, "Y–O": 2.22, "Sr–O": 2.58}, "neighbours": {"Sr": "6 O at 2.58 Å [SrO₆ trigonal prism; 6 more O at 3.41 Å]", "Y": "6 O (2 at 2.22, 2 at 2.28 and 2 at 2.29 Å) [YO₆ octahedron, angles 74 to 103°]", "B1 and B2": "3 O at 1.37 to 1.38 Å", "O1 and O2": "1 B at 1.38 Å and 2 Y at 2.28 to 2.29 Å", "O3": "1 B at 1.37 Å, 1 Y at 2.22 Å and 1 Sr at 2.58 Å"}, "shortest_distances_of_other_pairs_Å": {"Y–Y": 3.64}, "lowest_mixture_of_other_formulas": [{"formula": "YBO3", "space_group": "Cmcm", "share_of_atoms": 0.75, "formation_energy_eV_per_atom": -3.377, "structure_is_from": "the Materials Project"}, {"formula": "Sr3(BO3)2", "space_group": "R-3c", "share_of_atoms": 0.138, "formation_energy_eV_per_atom": -3.097, "structure_is_from": "the Materials Project"}, {"formula": "SrB2O4", "space_group": "P2_1/c", "share_of_atoms": 0.087, "formation_energy_eV_per_atom": -2.923, "structure_is_by_analogy": true}, {"formula": "O2", "space_group": "C2/m", "share_of_atoms": 0.025, "formation_energy_eV_per_atom": -0.028, "structure_is_from": "the Materials Project"}], "energy_above_that_mixture_meV_per_atom": 81}, "notes_on_the_results": {"notes": ["Through its 6 O, Sr shares corners with 6 Y and 6 B. Through its 6 O, Y shares edges with 2 Y, and corners with 2 Sr and 6 B. Through its 3 O, B1 shares corners with 6 Y. Through its 3 O, B2 shares corners with 2 Sr and 4 Y.", "The formation energy is relative to fcc Sr (ferromagnetic in r²SCAN, unlike the real metal; the moments lower that metal by about 8 meV per Sr atom), hcp Y (ferromagnetic in r²SCAN, unlike the real metal; the moments lower that metal by about 40 meV per Y atom), α-rhombohedral B and O₂ molecules.", "The SrB₂O₄ in the mixture lies 7 meV per atom below a measured form, which is in space group Pbcn (COD 2004652).", "The magnetic order is undecided, since a rougher run with opposed spins, which are slight within the atomic spheres, ended near or below parallel spins and wasn't followed up.", "Its Fermi level lies about 0.2 eV below a gap of about 5.3 eV, with 1 hole between them for every 20 atoms. A functional without exact exchange, or a high symmetry, can spread out a carrier that the real crystal traps."]}, "run_times": {"relaxation_and_ground_state": ["The learned potential PET-MAD, first guess at the structure, which DFT may not use (20 atoms): 16 s on 4 vCPUs (AMD EPYC).", "r²SCAN single point, 2 runs (20 atoms): 11 s (5×5×5 k-mesh, light settings) and 18 s (54 k-points, spin-polarised) on 4 vCPUs (AMD EPYC).", "r²SCAN single point, 12 runs: from 8 s to 29 s (both of those: 20 atoms, 5×5×5 k-mesh, spin-polarised, light settings) on 16 vCPUs (AMD EPYC), summing to 3.7 min.", "r²SCAN relaxation, 3 runs (20 atoms): from 12 s (160 k-points, 4 steps) to 29 s (160 k-points, spin-polarised, 6 steps) on 16 vCPUs (AMD EPYC), summing to 61 s.", "r²SCAN single point with band energies, 2 runs (20 atoms, 350 k-points, spin-polarised): 29 s (bands at 3 k-points) and 46 s (bands at 116 k-points) on 16 vCPUs (AMD EPYC).", "Together these used 98 vCPU-minutes."]}}